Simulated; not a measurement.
{"formula": "Co7Ge3", "space_group": "C2/m", "property": "magnetic ground state among collinear orders", "method": {"name": "r²SCAN", "program": "dft", "known_error": "On metals of V to Ni other than oxides and halides in our tests, it told rightly whether a magnet has a net moment or is an antiferromagnet in 82 of 96, made strong magnets' net moments 14% too large on average, and gave moments to 13 of 22 that have no magnetic order. Its competing phases and elements may have used one too. Put on one zero, their energies agreed within 0.13 meV per atom in nine of ten, but about one magnetic run in fifty ended in another state."}, "notes": ["The moments are spins alone, and a site's is that within a sphere whose radius is about 0.4 of its atom's shortest bond.", "A label such as Co1 counts that element's sites, in the structure's order.", "Moments that are too large can reverse the polarisation's sign, as they do in iron.", "r²SCAN puts the magnetic metals Cr, Fe and Co too low in energy beside many of their compounds, so one that has been made can seem unstable, most of all where that element is among its competing phases.", "In our tests r²SCAN made most magnetic metals' net moments too large, a few by over half. A weak moment can be several times too large, and even a large one may not be real."], "caution": "Some of these results are doubtful; see the notes after them.", "values": {"magnetic_order": "ferromagnetic", "kind_of_order_is_decided_in_this_method": true, "net_moment_μB_per_formula_unit": 9.97, "magnetisation_T": 1.01, "site_moments_μB": {"Co1": 1.53, "Co2": 1.23, "Co4": 1.38, "Co3": 1.95}, "spin_polarisation_at_fermi_level_percent": -34, "list_of_orders": [{"order": "parallel spins", "energy_meV_per_magnetic_atom": 0}, {"order": "parallel spins with another filling of the orbitals", "energy_meV_per_magnetic_atom": 7.2}, {"order": "spins opposed in none of the Co1–Co3 pairs at 2.46 Å, none of the Co3–Co4 pairs at 2.48 Å, none of the Co2–Co3 pairs at 2.48 Å and all at 2.52 Å", "energy_meV_per_magnetic_atom": 44}, {"order": "spins opposed in all of the Co1–Co3 pairs at 2.46 Å, none of the Co3–Co4 pairs at 2.48 Å, none of the Co2–Co3 pairs at 2.48 Å and none at 2.52 Å", "energy_meV_per_magnetic_atom": 96}]}, "structure": {"cell": {"a": 12.252, "b": 3.97, "c": 4.954, "beta": 107.05}, "sites": [["Co", "2a", 0, 0, 0], ["Co", "4i", 0.1991, 0, 0.7832], ["Co", "4i", 0.4014, 0, 0.1047], ["Co", "4i", 0.3972, 0, 0.6022], ["Ge", "2c", 0, 0, 0.5], ["Ge", "4i", 0.1994, 0, 0.268]], "relaxed_in": "r²SCAN", "starting_structure": "a calculated one from the Alexandria database"}, "ground_state": {"method": "r²SCAN", "program": "dft", "energy_above_hull_meV_per_atom": 75}, "notes_on_the_results": {"notes": ["By their coarse meshes of k-points, the list's energies can be several meV off.", "The polarisation is averaged over about 0.1 eV, and is negative since it favours the minority spin.", "The crystal's relaxation moved far from the starting structure.", "This is the lowest state found from 42 collinear starts. The list's distances and energies, per Co, are from rougher runs with fewer k-points, on the structure relaxed from parallel spins. With the two compared states relaxed and with the full k-points, the best other state lies 39 meV per Co higher. The list leaves out further states, from +7.2 up."]}}